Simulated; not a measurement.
{"formula": "NiPt2Ag", "space_group": "R3m", "property": "Bader charges", "method": {"name": "r²SCAN, with Bader's analysis of the density", "program": "our DFT code", "known_error": "In our tests on over 100 crystals, our DFT code's and VASP's mean charges of an element differed by 0.01 e in the median, and by about 0.3 e at most, in perchlorates, where our DFT code's match a calculation with all the electrons."}, "notes": ["A Bader charge is not an oxidation state: in a salt it's usually smaller, and in an alloy it also counts how the atoms share the space.", "Our own script averages the atoms' charges, and gives any maximum of the density on a bond between two like atoms of a non-metal or metalloid to those atoms.", "Electrons between the atoms, as in an electride, count as an atom's unless the density has a maximum there.", "The values leave out spin–orbit coupling.", "The remaining notes are on the crystal's structure and ground state.", "r²SCAN can give a metal moments that are too large, or that the real one lacks, and can choose the wrong order."], "structure": {"cell": {"a": 2.762, "c": 26.887}, "sites": [["Ni", "3a", 0, 0, 0], ["Pt", "3a", 0, 0, 0.4092], ["Pt", "3a", 0, 0, 0.5907], ["Ag", "3a", 0, 0, 0.8331]], "relaxed_in": "r²SCAN", "starting_structure": "a calculated one from the Alexandria database"}, "values": {"mean_charges_e": {"Ni": 0.48, "Pt": -0.32, "Ag": 0.16}, "mean_basin_volumes_Å3": {"Ni": 10.4, "Pt": 16.9, "Ag": 15.0}}, "ground_state": {"method": "r²SCAN", "program": "our DFT code", "energy_above_hull_meV_per_atom": 26, "magnetic_order": "ferromagnetic"}, "run_times": {"this_property": ["Our DFT code, r²SCAN single point with Bader charges (4 atoms, 4,624 k-points, spin-polarised): 65 s on 16 vCPUs (Intel Xeon)."]}}